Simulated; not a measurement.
{"formula": "Nb6FeNi", "space_group": "Pm-3", "property": "orbital make-up of the electronic states", "method": {"name": "r²SCAN, with Löwdin's projections of the states", "program": "our DFT code", "known_error": "In our tests on 61 crystals, our DFT code and VASP agreed within 0.05 eV on a centre and 1 point on a share nine times in ten, but another choice of orbitals often changes a share by 10 to 60% of itself, and typically moves a centre by 0.1 eV, or by 0.3 for an early metal's d and 0.7 for a metal's p."}, "notes": ["Our DFT code projects the states on free atoms' orbitals, made orthogonal by Löwdin's method, and our own script averages over energy, so counts and shares are approximate.", "A shell's centre is the mean energy of the middle 80% of its filled states, over all its element's atoms, and its marks are the means around their 10% and 90% points. Its count includes its share of the bonds, so a formally empty shell has one too.", "Energies are from the Fermi level, and states are counted down to −12 eV, or −17 for Nb 4d. A shell may have gaps between its marks, so its centre is a mean and needn't be a level. Weight in a distant band can pull a mark far out, and the centre too.", "Densities of states are of both spins, and are converged to about 5%, except beside narrow peaks and in dips. Those at the Fermi level are averaged over about 0.1 eV, so beside a steep edge they take in its tail.", "The rest of the states lies in shells that aren't named, such as most elements' outer s, or in no orbital, as between the atoms. Most metals' empty p shells aren't projected on, so their neighbours' counts and shares take in part of that weight.", "The remaining notes are on the crystal's structure and ground state.", "r²SCAN puts the magnetic metals Cr, Fe and Co too low in energy beside many of their compounds, so one that has been made can seem unstable, most of all where that element is among its competing phases.", "r²SCAN can give a metal moments that are too large, or that the real one lacks, and can choose the wrong order."], "structure": {"cell": {"a": 5.088}, "sites": [["Nb", "6f", 0.2491, 0, 0.5], ["Fe", "1a", 0, 0, 0], ["Ni", "1b", 0.5, 0.5, 0.5]], "relaxed_in": "r²SCAN", "starting_structure": "a guess, made by putting other elements into another crystal's structure, and relaxing or resizing it with learned potentials"}, "values": {"filled_shells": {"Nb 4d": {"electrons_per_atom": 4.3, "centre_eV": -2.09, "lower_mark_eV": -3.9, "upper_mark_eV": -0.5}, "Fe 3d": {"electrons_per_atom": 6.6, "centre_eV": -2.47, "lower_mark_eV": -3.8, "upper_mark_eV": -0.6}, "Ni 3d": {"electrons_per_atom": 8.7, "centre_eV": -2.21, "lower_mark_eV": -3.2, "upper_mark_eV": -1.1}}, "states_at_the_fermi_level_per_eV_per_atom": 0.97, "mean_states_per_eV_per_atom_in_ranges_from_the_fermi_level": {"−1.5 to 0 eV": 1.15, "−0.3 to 0 eV": 1.05, "0 to 0.3 eV": 0.94, "0 to 1.5 eV": 0.9}, "shares_at_the_fermi_level_percent": {"Nb 4d": 68, "Ni 3d": 14, "Fe 3d": 9, "the rest": 9}, "states_at_the_fermi_level_per_eV_per_atom_of_its_element": {"Nb 4d": 0.88, "Fe 3d": 0.73, "Ni 3d": 1.08}}, "ground_state": {"method": "r²SCAN", "program": "our DFT code", "energy_above_hull_meV_per_atom": 56, "magnetic_order": "antiferromagnetic"}, "notes_on_the_results": {"notes": ["Within 1.5 eV of the Fermi level the density of states, per eV and atom and averaged over about 0.1 eV, is highest (1.58) at the lower end of that range. Within 1.5 eV of the Fermi level it is lowest (0.54) at +1.15 eV."]}, "run_times": {"this_property": ["Our DFT code, r²SCAN single point with density of states (16 atoms, 6×6×6 k-mesh, 11×11×11 k-mesh for the density of states, spin-polarised): 29 s on 16 vCPUs (AMD EPYC)."]}}